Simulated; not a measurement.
{"formula": "KGeBr3", "space_group": "P2_1/m", "property": "phonon spectrum", "method": {"name": "harmonic phonons by finite displacements in r²SCAN+rVV10", "program": "Our DFT code for the forces and phonopy 4.13 for the dynamical matrices, with our own scripts for the force constants, their interpolation and the sums", "known_error": "In our tests of r²SCAN, 11 of 136 crystals with a measured structure had an imaginary mode, and in 7 crystals whose lowest mode was at 20i to 73i cm⁻¹, VASP's lay within 9 cm⁻¹ of it. Those tests had phonopy's usual interpolation, and not this one, which hasn't been tested against measurement. It's least sure for the softest sound waves, which it can make too stiff or too soft, above all in layers, chains or molecules."}, "notes": ["The force constants are from frozen waves at 8 distinct wavevectors, on a superlattice that is at least 11 Å across.", "The LO–TO splitting is from Born charges and ε∞ found by perturbation theory in our DFT code with r²SCAN.", "The optical frequencies at Γ are without the shift of the longitudinal modes.", "The zone's boundary is listed only where a wave doubles the cell.", "A negative frequency is an imaginary one.", "Wavevectors q are in the reciprocal axes of the conventional cell.", "The remaining notes are on the crystal's structure and ground state.", "The gap of a halide in r²SCAN+rVV10 is typically 25 to 35% too narrow, by our tests."], "caution": "Some of these results are doubtful; see the notes after them.", "values": {"has_imaginary_modes": true, "most_imaginary_frequency_cm-1": -27, "most_imaginary_at": "q = (0, 0, 1/2)", "highest_frequency_cm-1": 243, "optical_frequencies_at_gamma_cm-1": [21, 27, 37, 44, 45, 51, 55, 57, 58, 77, 80, 81, 88, 90, 90, 101, 102, 108, 109, 124, 126, 185, 186, 186, 210, 229, 231], "highest_longitudinal_frequency_at_gamma_cm-1": 243, "frequencies_at_zone_boundary_cm-1": {"q = (0, 0, 1/2)": [-27, 15, 26, 29, 32, 41, 42, 46, 50, 52, 53, 56, 77, 78, 82, 85, 87, 93, 96, 106, 119, 121, 122, 129, 187, 189, 197, 198, 228, 243], "q = (1/2, 0, 0)": [-21, 23, 30, 31, 40, 42, 49, 50, 51, 52, 63, 65, 72, 78, 83, 88, 92, 93, 96, 97, 118, 121, 125, 128, 192, 200, 203, 223, 233, 240], "q = (1/2, 0, 1/2)": [-19, 20, 30, 36, 39, 39, 42, 47, 50, 60, 66, 66, 76, 79, 79, 92, 92, 95, 97, 100, 109, 112, 127, 129, 190, 204, 205, 217, 234, 240], "q = (1/2, 1/2, 0)": [20, 20, 40, 40, 45, 45, 48, 48, 52, 52, 64, 64, 78, 78, 88, 88, 92, 92, 101, 101, 111, 111, 122, 122, 198, 198, 215, 215, 234, 234], "q = (0, 1/2, 1/2)": [21, 21, 35, 35, 36, 36, 48, 48, 57, 57, 62, 62, 77, 77, 83, 83, 93, 93, 104, 104, 113, 113, 124, 124, 182, 182, 206, 206, 232, 232], "q = (0, 1/2, 0)": [24, 24, 30, 30, 32, 32, 46, 46, 60, 60, 62, 62, 78, 78, 85, 85, 97, 97, 104, 104, 104, 104, 122, 122, 182, 182, 217, 217, 228, 228], "q = (1/2, 1/2, 1/2)": [25, 25, 33, 33, 44, 44, 45, 45, 61, 61, 65, 65, 83, 83, 87, 87, 92, 92, 100, 100, 103, 103, 124, 124, 200, 200, 211, 211, 235, 235]}, "dispersion_cm-1": {"(ζ, 0, 0)": {"ζ = 0": [0, 0, 0, 21, 27, 37, 44, 45, 51, 55, 57, 58, 77, 80, 81, 88, 89, 93, 101, 102, 109, 116, 126, 126, 185, 186, 210, 226, 229, 231], "ζ = 1/4*": [3, 22, 22, 26, 36, 38, 47, 48, 50, 53, 54, 61, 76, 78, 79, 87, 91, 93, 101, 105, 113, 116, 124, 128, 189, 194, 207, 224, 231, 236], "ζ = 1/2": [-21, 23, 30, 31, 40, 42, 49, 50, 51, 52, 63, 65, 72, 78, 83, 88, 92, 93, 96, 97, 118, 121, 125, 128, 192, 200, 203, 223, 233, 240]}, "(0, ζ, 0)": {"ζ = 0": [0, 0, 0, 21, 33, 37, 45, 45, 51, 55, 57, 58, 77, 80, 86, 89, 90, 96, 101, 102, 108, 109, 124, 126, 185, 186, 210, 222, 229, 231], "ζ = 1/4*": [12, 15, 24, 28, 35, 39, 44, 47, 50, 58, 60, 62, 74, 78, 84, 93, 93, 98, 100, 101, 107, 107, 122, 124, 184, 184, 212, 222, 227, 231], "ζ = 1/2": [24, 24, 30, 30, 32, 32, 46, 46, 60, 60, 62, 62, 78, 78, 85, 85, 97, 97, 104, 104, 104, 104, 122, 122, 182, 182, 217, 217, 228, 228]}, "(0, 0, ζ)": {"ζ = 0": [0, 0, 0, 21, 27, 37, 44, 45, 51, 55, 57, 58, 77, 80, 81, 88, 89, 91, 101, 102, 109, 112, 126, 140, 185, 186, 190, 210, 229, 243], "ζ = 1/4*": [-17, 12, 15, 25, 32, 35, 42, 47, 51, 54, 56, 57, 78, 79, 81, 87, 87, 91, 99, 104, 113, 116, 124, 136, 186, 189, 189, 206, 229, 243], "ζ = 1/2": [-27, 15, 26, 29, 32, 41, 42, 46, 50, 52, 53, 56, 77, 78, 82, 85, 87, 93, 96, 106, 119, 121, 122, 129, 187, 189, 197, 198, 228, 243]}}, "density_of_states": {"bin_width_cm-1": 20, "percent_of_modes": [3, 12, 19, 11, 16, 11, 7, 0, 0, 6, 7, 7, 0], "percent_imaginary": 1.2}, "mean_frequency_cm-1": null, "zero_point_energy_meV_per_atom": null, "vibrational_entropy_J_per_K_mol_atoms": null, "isochoric_heat_capacity_J_per_K_mol_atoms": null}, "structure": {"cell": {"a": 5.921, "b": 7.289, "c": 7.709, "beta": 105.79}, "sites": [["K", "2e", 0.1814, 0.25, 0.2981], ["Ge", "2e", 0.4328, 0.25, 0.8958], ["Br", "2e", 0.8451, 0.25, 0.8747], ["Br", "4f", 0.3074, 0.5042, 0.6749]], "relaxed_in": "r²SCAN+rVV10", "starting_structure": "a calculated one from the Materials Project"}, "ground_state": {"method": "r²SCAN+rVV10", "program": "our DFT code", "energy_above_hull_meV_per_atom": 0, "magnetic_order": "none"}, "notes_on_the_results": {"notes": ["For the interpolation, each force constant, apart from the dipoles' part, which is summed by Ewald's method, is shared among its pair's periodic images, with weights that fall as the seventh power of their distance, and the shares are then adjusted to meet Born and Huang's conditions of rotational invariance and zero stress. That leaves the modes at the superlattice's own wavevectors as they were calculated.", "There are imaginary modes at 3 of the 8 wavevectors that were calculated. The lowest calculated mode is 27i cm⁻¹ at q = (0, 0, 1/2). It has 75% of its kinetic energy on Br, 13% on K and 12% on Ge. So the crystal would distort at 0 K, unless zero-point motion prevents it. Heat can make such a structure stable, which harmonic phonons can't show.", "The sums over the modes don't count as values, since they need every mode to be real. With every imaginary mode, which is 1.2% of all, taken as a real one of the same size, the sums over the zone give a mean frequency of 99 cm⁻¹, a zero-point energy of 18.3 meV per atom, and at 298 K an entropy of 49.5 and a heat capacity of 24.3 J/(K·mol of atoms). The lowest gap in the spectrum runs from 140 to 182 cm⁻¹.", "The dispersion's lines are in the reciprocal axes of the conventional cell, and run from Γ up to the wave that doubles the primitive cell. A point with * is interpolated, which is least sure for the lowest branches, and can make a real mode imaginary, or an imaginary one real. At ζ = 0 the longitudinal modes have their shift for that direction."]}, "run_times": {"this_property": ["Our DFT code, r²SCAN+rVV10 single point, 19 runs (10 atoms, 48 k-points): 29 to 42 s each on 4 vCPUs (Intel Xeon), summing to 11 min.", "Our DFT code, r²SCAN+rVV10 single point, 59 runs (20 atoms, 24 k-points): 7 to 25 s each on 16 vCPUs, summing to 16 min.", "Our DFT code, r²SCAN DFPT permittivity and Born charges with their ground state (10 atoms, 36 k-points, further k-points of its own for the field's response): 26 s on 16 vCPUs (Intel Xeon).", "phonopy, phonon spectrum and thermal properties from given force constants (10 atoms): 3 s on 4 vCPUs (AMD EPYC).", "phonopy, phonon spectrum and thermal properties from given force constants (10 atoms): 15 s on 1 vCPU (Intel Xeon).", "phonopy, phonon density of states from given force constants (10 atoms): 4 s on 1 vCPU (Intel Xeon).", "phonopy, phonon dispersion from given force constants (10 atoms): 1 s on 1 vCPU (Intel Xeon).", "Together these used 5.1 vCPU-hours."]}}